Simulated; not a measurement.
{"formula": "BaSrAgSn", "space_group": "F-43m", "property": "orbital make-up of the electronic states", "method": {"name": "r²SCAN, with Löwdin's projections of the states", "program": "our DFT code", "known_error": "In our tests on 61 crystals, our DFT code and VASP agreed within 0.05 eV on a centre and 1 point on a share nine times in ten, but another choice of orbitals often changes a share by 10 to 60% of itself, and typically moves a centre by 0.1 eV, or by 0.3 for an early metal's d and 0.7 for a metal's p."}, "notes": ["Our DFT code projects the states on free atoms' orbitals, made orthogonal by Löwdin's method, and our own script averages over energy, so counts and shares are approximate.", "A shell's centre is the mean energy of the middle 80% of its filled states, over all its element's atoms, and its marks are the means around their 10% and 90% points. Its count includes its share of the bonds, so a formally empty shell has one too.", "Energies are from the Fermi level, and states are counted down to −12 eV, or −17 for Ba 5p, Sn 5s and Sn 5p. A shell may have gaps between its marks, so its centre is a mean and needn't be a level. Weight in a distant band can pull a mark far out, and the centre too.", "Densities of states are of both spins, and are converged to about 5%, except beside narrow peaks and in dips. Those at the Fermi level are averaged over about 0.1 eV, so beside a steep edge they take in its tail.", "The rest of the states lies in shells that aren't named, such as most elements' outer s, or in no orbital, as between the atoms. Most metals' empty p shells aren't projected on, so their neighbours' counts and shares take in part of that weight.", "The empty d shells of Ba and Sr are projected on for the shares, and not for the counts.", "The d shells of Ba and Sr are wide enough to take in part of the neighbours' states, so their weight at the Fermi level can be too high.", "These states are calculated without spin–orbit coupling, which would split Ba 5p and Sn 5p."], "structure": {"cell": {"a": 8.162}, "sites": [["Ba", "4a", 0, 0, 0], ["Sr", "4b", 0.5, 0.5, 0.5], ["Ag", "4c", 0.25, 0.25, 0.25], ["Sn", "4d", 0.75, 0.75, 0.75]], "relaxed_in": "r²SCAN", "starting_structure": "a calculated one from the Alexandria database"}, "values": {"filled_shells": {"Ba 5p": {"electrons_per_atom": 6.0, "centre_eV": -13.51, "lower_mark_eV": -13.6, "upper_mark_eV": -13.5}, "Ag 4d": {"electrons_per_atom": 9.9, "centre_eV": -4.28, "lower_mark_eV": -4.3, "upper_mark_eV": -4.2}, "Sn 5s": {"electrons_per_atom": 1.7, "centre_eV": -6.45, "lower_mark_eV": -6.7, "upper_mark_eV": -5.2}, "Sn 5p": {"electrons_per_atom": 4.0, "centre_eV": -0.86, "lower_mark_eV": -2.6, "upper_mark_eV": -0.2}}, "states_at_the_fermi_level_per_eV_per_atom": 0.69, "mean_states_per_eV_per_atom_in_ranges_from_the_fermi_level": {"−1.5 to 0 eV": 0.8, "−0.3 to 0 eV": 0.73, "0 to 0.3 eV": 0.36, "0 to 1.5 eV": 0.29}, "shares_at_the_fermi_level_percent": {"Sn 5p": 49, "Sr 4d": 19, "Ba 5d": 18, "Ag 4d": 2, "Sn 5s": 1, "the rest": 12}, "states_at_the_fermi_level_per_eV_per_atom_of_its_element": {"Ba 5d": 0.5, "Sr 4d": 0.51, "Ag 4d": 0.046, "Sn 5s": 0.017, "Sn 5p": 1.35}}, "ground_state": {"method": "r²SCAN", "program": "our DFT code", "energy_above_hull_meV_per_atom": 108, "magnetic_order": "none"}, "notes_on_the_results": {"notes": ["Within 1.5 eV of the Fermi level the density of states, per eV and atom and averaged over about 0.1 eV, is highest (1.16) at −0.50 eV. It stays above half of that from −1.13 to +0.08 eV. Within 1.5 eV of the Fermi level it is lowest (0.031) at +1.10 eV."]}, "run_times": {"this_property": ["Our DFT code, r²SCAN single point with density of states, 2 runs (4 atoms, 8×8×8 k-mesh, 14×14×14 k-mesh for the density of states): 17 to 28 s each on 4 vCPUs (AMD EPYC).", "Of these, the runs added for the analysis of the shells (methods run: r²SCAN) used 68 vCPU-seconds.", "Of these, the runs added for the analysis of the Fermi level (methods run: r²SCAN) used 1.9 vCPU-minutes.", "A calculation may also rest on runs that weren't added for it."]}}